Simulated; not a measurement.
{"formula": "C13H17NO2S", "space_group": "P-1", "property": "electric field gradients and quadrupole couplings", "method": {"name": "r²SCAN+rVV10", "program": "dft", "known_error": "In our tests on 74 crystals, 83 quadrupole couplings of various elements lay typically 10% from the measured ones, and within 25% four times in five, though small ones can be far off."}, "notes": ["The gradients are for atoms at rest. Vzz is the tensor's principal value of largest size. A coupling is the size of eQVzz/h, for the isotope's tabulated quadrupole moment Q (Stone, IAEA, INDC(NDS)-0833, 2021). A site's number counts its element's sites in the structure's order.", "Our tests had no ²H, and no ¹⁴N in a molecule. Where water or a CH₃, NH₃ or NH₄ group turns, a measured coupling is an average, and can be far smaller.", "The remaining notes are on the crystal's structure and ground state.", "In a crystal of molecules, the gap in r²SCAN+rVV10 was typically 35 to 45% narrower than by G₀W₀ in our tests."], "caution": "Some of these results are doubtful; see the notes after them.", "values": {"sites": {"C1": {"Vzz_1e21_V_per_m2": 2.72, "asymmetry": 0.15}, "C2": {"Vzz_1e21_V_per_m2": 3.43, "asymmetry": 0.1}, "C3": {"Vzz_1e21_V_per_m2": 0.74, "asymmetry": 0.27}, "C4": {"Vzz_1e21_V_per_m2": 3.51, "asymmetry": 0.2}, "C5": {"Vzz_1e21_V_per_m2": 2.3, "asymmetry": 0.47}, "C6": {"Vzz_1e21_V_per_m2": 3.68, "asymmetry": 0.44}, "C7": {"Vzz_1e21_V_per_m2": 2.58, "asymmetry": 0.25}, "C8": {"Vzz_1e21_V_per_m2": 3.29, "asymmetry": 0.08}, "C9": {"Vzz_1e21_V_per_m2": -2.28, "asymmetry": 0.9}, "C10": {"Vzz_1e21_V_per_m2": 5.3, "asymmetry": 0.12}, "C11": {"Vzz_1e21_V_per_m2": 0.58, "asymmetry": 0.48}, "C12": {"Vzz_1e21_V_per_m2": 2.8, "asymmetry": 0.36}, "C13": {"Vzz_1e21_V_per_m2": 0.73, "asymmetry": 0.43}, "H1": {"Vzz_1e21_V_per_m2": 2.7, "asymmetry": 0.03, "isotope": "2H", "quadrupole_coupling_size_MHz": 0.187, "highest_NQR_line_MHz": 0.141}, "H2": {"Vzz_1e21_V_per_m2": 2.72, "asymmetry": 0.08, "isotope": "2H", "quadrupole_coupling_size_MHz": 0.188, "highest_NQR_line_MHz": 0.145}, "H3": {"Vzz_1e21_V_per_m2": 2.79, "asymmetry": 0.03, "isotope": "2H", "quadrupole_coupling_size_MHz": 0.193, "highest_NQR_line_MHz": 0.146}, "H4": {"Vzz_1e21_V_per_m2": 2.83, "asymmetry": 0.03, "isotope": "2H", "quadrupole_coupling_size_MHz": 0.195, "highest_NQR_line_MHz": 0.148}, "H5": {"Vzz_1e21_V_per_m2": 2.77, "asymmetry": 0.02, "isotope": "2H", "quadrupole_coupling_size_MHz": 0.191, "highest_NQR_line_MHz": 0.145}, "H6": {"Vzz_1e21_V_per_m2": 2.82, "asymmetry": 0.07, "isotope": "2H", "quadrupole_coupling_size_MHz": 0.195, "highest_NQR_line_MHz": 0.149}, "H7": {"Vzz_1e21_V_per_m2": 2.91, "asymmetry": 0.03, "isotope": "2H", "quadrupole_coupling_size_MHz": 0.201, "highest_NQR_line_MHz": 0.152}, "H8": {"Vzz_1e21_V_per_m2": 2.74, "asymmetry": 0.04, "isotope": "2H", "quadrupole_coupling_size_MHz": 0.189, "highest_NQR_line_MHz": 0.144}, "H9": {"Vzz_1e21_V_per_m2": 2.84, "asymmetry": 0.04, "isotope": "2H", "quadrupole_coupling_size_MHz": 0.196, "highest_NQR_line_MHz": 0.149}, "H10": {"Vzz_1e21_V_per_m2": 2.89, "asymmetry": 0.04, "isotope": "2H", "quadrupole_coupling_size_MHz": 0.199, "highest_NQR_line_MHz": 0.151}, "H11": {"Vzz_1e21_V_per_m2": 2.88, "asymmetry": 0.07, "isotope": "2H", "quadrupole_coupling_size_MHz": 0.199, "highest_NQR_line_MHz": 0.153}, "H12": {"Vzz_1e21_V_per_m2": 2.85, "asymmetry": 0.04, "isotope": "2H", "quadrupole_coupling_size_MHz": 0.197, "highest_NQR_line_MHz": 0.149}, "H13": {"Vzz_1e21_V_per_m2": 2.79, "asymmetry": 0.04, "isotope": "2H", "quadrupole_coupling_size_MHz": 0.193, "highest_NQR_line_MHz": 0.146}, "H14": {"Vzz_1e21_V_per_m2": 2.66, "asymmetry": 0.1, "isotope": "2H", "quadrupole_coupling_size_MHz": 0.183, "highest_NQR_line_MHz": 0.142}, "H15": {"Vzz_1e21_V_per_m2": 2.76, "asymmetry": 0.03, "isotope": "2H", "quadrupole_coupling_size_MHz": 0.191, "highest_NQR_line_MHz": 0.144}, "H16": {"Vzz_1e21_V_per_m2": 2.83, "asymmetry": 0.02, "isotope": "2H", "quadrupole_coupling_size_MHz": 0.196, "highest_NQR_line_MHz": 0.148}, "H17": {"Vzz_1e21_V_per_m2": 2.77, "asymmetry": 0.03, "isotope": "2H", "quadrupole_coupling_size_MHz": 0.191, "highest_NQR_line_MHz": 0.145}, "O1": {"Vzz_1e21_V_per_m2": -15.2, "asymmetry": 0.02, "isotope": "17O", "quadrupole_coupling_size_MHz": 9.41, "highest_NQR_line_MHz": 2.82}, "O2": {"Vzz_1e21_V_per_m2": 16.0, "asymmetry": 0.34, "isotope": "17O", "quadrupole_coupling_size_MHz": 9.9, "highest_NQR_line_MHz": 2.91}, "N": {"Vzz_1e21_V_per_m2": -7.28, "asymmetry": 0.5, "Vzz_axis": "at 63° to its shortest bond (to C)", "isotope": "14N", "quadrupole_coupling_size_MHz": 3.6, "highest_NQR_line_MHz": 3.15}, "S": {"Vzz_1e21_V_per_m2": -19.4, "asymmetry": 1.0, "isotope": "33S", "quadrupole_coupling_size_MHz": 32.6, "highest_NQR_line_MHz": 18.8}}}, "structure": {"cell": {"a": 7.101, "b": 8.842, "c": 10.703, "alpha": 100.85, "beta": 100.81, "gamma": 107.01}, "sites": [["C", "2i", 0.2006, 0.4291, 0.2177], ["C", "2i", 0.2028, 0.5776, 0.2898], ["C", "2i", 0.2224, 0.2493, 0.0128], ["C", "2i", 0.2289, 0.4109, 0.0907], ["C", "2i", 0.2313, 0.7126, 0.2361], ["C", "2i", 0.2398, 0.8745, 0.3125], ["C", "2i", 0.2592, 0.5468, 0.038], ["C", "2i", 0.259, 0.695, 0.1091], ["C", "2i", 0.2563, 0.0136, 0.5242], ["C", "2i", 0.258, 0.8655, 0.6869], ["C", "2i", 0.2579, 0.8969, 0.8298], ["C", "2i", 0.2765, 0.3227, 0.6501], ["C", "2i", 0.2832, 0.491, 0.6348], ["H", "2i", 0.0671, 0.1774, 0.953], ["H", "2i", 0.1197, 0.769, 0.6242], ["H", "2i", 0.1414, 0.2625, 0.68], ["H", "2i", 0.1447, 0.4846, 0.5659], ["H", "2i", 0.1269, 0.9313, 0.8454], ["H", "2i", 0.1803, 0.3255, 0.2607], ["H", "2i", 0.1869, 0.5928, 0.3895], ["H", "2i", 0.2687, 0.1768, 0.077], ["H", "2i", 0.2478, 0.7848, 0.8608], ["H", "2i", 0.2821, 0.8004, 0.0685], ["H", "2i", 0.2821, 0.5346, 0.9396], ["H", "2i", 0.2946, 0.5693, 0.7297], ["H", "2i", 0.3193, 0.2644, 0.9448], ["H", "2i", 0.3907, 0.8362, 0.6683], ["H", "2i", 0.4143, 0.5501, 0.6003], ["H", "2i", 0.3976, 0.9935, 0.8906], ["H", "2i", 0.4114, 0.3289, 0.7215], ["O", "2i", 0.2447, 0.9891, 0.2614], ["O", "2i", 0.2645, 0.0165, 0.6492], ["N", "2i", 0.2434, 0.8807, 0.4424], ["S", "2i", 0.2667, 0.2007, 0.49]], "relaxed_in": "r²SCAN+rVV10", "starting_structure": "a measured one from the Crystallography Open Database"}, "ground_state": {"method": "r²SCAN+rVV10", "program": "dft", "energy_above_hull_meV_per_atom": 155, "magnetic_order": "none"}, "notes_on_the_results": {"notes": ["By Löwdin's projections, N's p orbital along the axis of Vzz holds 1.58 electrons, and the two across it 1.22 each on average. These counts move charge from anions to cations, so they compare only between sites with like neighbours, and to about 0.03 electron. In our tests such counts followed large changes of a gradient, but not always those of about 10%.", "Where the asymmetry is near 1, Vzz's sign and axis say little."]}, "run_times": {"this_property": ["r²SCAN+rVV10 single point with electric field gradients (68 atoms, 72 k-points): 29 s on 16 vCPUs (AMD EPYC).", "r²SCAN+rVV10 single point (68 atoms, 72 k-points): 43 s on 16 vCPUs (AMD EPYC).", "Together these used 19 vCPU-minutes."]}}